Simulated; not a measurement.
{"material": "amorphous SiO₂/largely crystalline HfO₂ with an oxide layer of 50% In and 50% Nd", "family": "dipole layers between amorphous silica and largely crystalline hafnia", "design": {"dopant": "Nd", "codopant": "In", "share": 50}, "added_cations_1e14_per_cm2": {"In": 3.63, "Nd": 3.63}, "method": "Learned potentials made this structure. NEP89 quenched the two films, and PET-MAD relaxed them, and then, with every mass set to 25 u, melted the middle of the stack at 5000 K, held it at 3200 K for 4.5 ps, cooled it to 1400 K in 9 ps and then to 100 K, and relaxed it. r²SCAN in our DFT code at 500 eV (PAW, Γ point, dipole correction) then relaxed it for up to 12 steps, towards 0.12 eV/Å. Atoms tagged 0 stayed where the potentials put them, and those tagged 2 moved as one body. The undoped stacks' and crystalline oxides' values were calculated beforehand in our DFT code, with the same PAW files. A threshold shift is the vacuum step of a blank, which is the same stack with a layer of HfO₂, less this stack's. The learned potential is poor for open 4f shells, so it melted La in place of Nd, and only the DFT relaxation tells the two apart. There Nd is trivalent, with its 4f electrons held in the core, so their levels are left out of the gap.", "check_against_measurements": "This method missed its check: for six elements, differences between mean shifts were 0.32 V off, where 0.25 was allowed and predicting no change gives 0.44. That supports a large change's direction, and not its size. The other quantities are unchecked. No measured shift was compared for In. No measured shift was compared for Nd.", "limits": "There is no silicon channel, gate metal or fixed charge, and the layer was put at the interface by hand. The potentials have no explicit long-range electrostatics. PET-MAD's energies favour large dipoles more than r²SCAN's do, so it probably exaggerates differences between layers. The slab's free faces can set its gap. The melt's height is fixed by an assumed volume for each oxide, which the added thickness mostly repeats.", "note": "This is one small glass. Its step scatters from glass to glass by 0.6 to 1.2 V, depending on the layer, so only the mean of many is a prediction. A state's shares are as our DFT code divides it among the atoms, and another division would give other shares.", "caution": "Some of these results are doubtful; see the notes after them.", "zero_of_the_shifts": "The blank only adds HfO₂ to HfO₂, which should shift nothing, yet its vacuum step lies 0.26 ± 0.05 V from that of the stack with no layer, for an unknown cause. So the zero of these shifts is unsure by about that much, and those from the blank were mostly more negative than the measured ones.", "threshold_shift_of_all_cells_V": {"mean": -0.443, "standard_error": 0.072, "cells": 127, "mean_from_the_stack_with_no_layer": -0.181}, "r2SCAN": {"vacuum_step_hafnia_less_silica_eV": 0.708, "slab_gap_eV": 2.817, "highest_filled_state_shares": {"O": 0.95, "Si": 0.0, "Hf": 0.05, "In": 0.0, "Nd": 0.0}, "lowest_empty_state_shares": {"O": 0.59, "Si": 0.05, "Hf": 0.04, "In": 0.27, "Nd": 0.05}, "threshold_shift_V": -2.059, "largest_force_left_eV_per_angstrom": 0.085, "dopants": {"In": {"effective_coordination_number": 4.04, "oxygen_bond_angstrom": 2.05, "share_of_its_oxygens_on_Si": 0.19, "share_of_its_oxygens_on_Hf": 0.75}, "Nd": {"effective_coordination_number": 4.86, "oxygen_bond_angstrom": 2.354, "share_of_its_oxygens_on_Si": 0.24, "share_of_its_oxygens_on_Hf": 0.71}}, "Si_O_Si_bridges": 46, "oxygens_on_one_Si": 4, "O_O_bonds": 0}, "structure_from_the_learned_potentials": {"cell_angstrom": [10.5, 10.5, 29.0], "elements": "O O O O Si O O Si O Si O Si O O O O O Si Si O O Si Si Si O Si O O O Si O O O Si Si O O O Si O Si O O Si O Si O O Si O O O O O Si O O O O O O Si O Si Si O O O Si O O Si O O Hf O O O O O Hf O Hf Hf O O O Hf Hf O Hf Hf O O Hf Hf O O O O O O O O O Hf O O Hf Hf O O O O O O O Hf O O O Hf Hf Hf O Hf Hf O O O Hf O O O Hf O O O Hf O Hf O Hf O In O Nd O In O O In O Nd In Nd Nd O O O O O O O", "tags": "11101010110011101010101001111111010100000111000000000001100111001111000111221212221211212222211111112212122121221211212111211122221221122111212211111111111111111111", "positions_angstrom": [[2.594, 5.795, 11.431], [7.94, 8.365, 9.714], [9.588, 1.901, 12.107], [5.884, 2.443, 5.498], [0.021, 2.603, 11.02], [0.564, 1.267, 5.413], [6.546, 2.46, 11.851], [8.22, 1.629, 8.298], [8.723, 6.005, 9.413], [3.976, 5.392, 10.574], [4.979, 0.571, 7.263], [3.121, 4.092, 7.68], [7.207, 10.336, 11.435], [0.59, 9.418, 9.555], [1.282, 8.134, 11.782], [8.508, 2.124, 5.258], [9.587, 9.508, 11.651], [9.2, 8.319, 5.875], [1.542, 8.269, 8.947], [8.0, 7.351, 5.269], [5.646, 0.986, 9.812], [5.835, 0.018, 8.516], [8.073, 8.979, 11.224], [1.862, 1.843, 8.775], [3.276, 1.653, 5.629], [4.4, 7.864, 9.017], [8.164, 1.862, 9.891], [3.411, 4.784, 9.158], [10.228, 6.089, 11.703], [1.202, 6.58, 11.155], [7.721, 4.889, 11.659], [1.1, 6.824, 9.552], [7.012, 6.582, 7.546], [9.039, 5.252, 10.81], [3.934, 6.487, 6.168], [3.038, 8.618, 9.491], [9.583, 1.3, 7.495], [5.411, 6.386, 5.473], [4.66, 1.943, 6.447], [0.157, 7.94, 5.226], [6.974, 6.236, 5.945], [1.602, 0.135, 11.736], [2.984, 1.678, 9.966], [6.412, 4.038, 12.309], [1.915, 0.639, 7.683], [9.534, 1.0, 5.891], [1.792, 3.168, 7.812], [2.84, 7.321, 5.308], [8.152, 7.243, 8.506], [7.395, 0.229, 8.11], [2.162, 9.77, 5.422], [4.149, 7.168, 7.609], [7.429, 4.682, 5.626], [3.195, 5.057, 6.393], [1.643, 8.293, 5.805], [3.562, 1.374, 12.717], [4.748, 6.794, 10.175], [9.048, 9.944, 5.624], [7.467, 2.858, 7.54], [7.79, 7.86, 12.34], [5.022, 4.55, 11.471], [6.9, 1.314, 10.813], [4.41, 3.12, 7.537], [1.981, 0.748, 6.038], [2.504, 1.561, 11.537], [0.49, 1.776, 9.683], [5.522, 8.986, 8.841], [1.48, 2.802, 11.812], [7.337, 3.072, 5.932], [9.196, 7.953, 7.478], [1.437, 8.235, 7.402], [0.592, 9.516, 11.149], [10.2, 9.852, 14.705], [5.567, 3.08, 18.031], [2.189, 0.526, 23.346], [0.437, 6.925, 23.771], [2.214, 8.833, 18.03], [2.193, 9.773, 21.762], [9.509, 6.109, 18.566], [5.69, 9.78, 21.759], [9.188, 0.528, 23.344], [5.69, 7.253, 21.959], [9.408, 10.245, 19.598], [5.689, 0.53, 23.343], [7.454, 3.355, 20.181], [4.22, 5.692, 19.493], [5.689, 2.003, 21.953], [3.746, 2.206, 18.016], [7.441, 8.367, 22.242], [7.44, 4.485, 23.716], [5.689, 5.78, 23.347], [0.441, 3.113, 22.244], [3.941, 4.484, 23.719], [0.385, 3.726, 19.926], [3.733, 7.335, 18.538], [1.204, 10.2, 16.337], [4.755, 6.989, 13.595], [1.939, 7.077, 14.106], [2.746, 9.702, 15.091], [2.312, 0.762, 17.677], [0.44, 4.483, 23.716], [9.19, 7.248, 21.95], [8.648, 3.355, 17.477], [7.443, 6.927, 23.769], [4.246, 0.538, 19.262], [7.44, 3.117, 22.242], [2.19, 7.246, 21.956], [3.963, 7.002, 16.551], [3.938, 8.365, 22.246], [8.998, 4.203, 19.144], [7.44, 9.735, 23.717], [0.438, 9.732, 23.713], [6.782, 0.218, 16.966], [2.19, 1.996, 21.955], [4.405, 1.73, 16.083], [0.413, 8.108, 16.37], [3.938, 6.926, 23.774], [5.702, 4.257, 19.627], [9.191, 1.999, 21.955], [1.227, 1.506, 15.104], [3.8, 8.616, 20.15], [2.211, 4.513, 19.576], [3.939, 3.116, 22.244], [0.321, 7.562, 18.291], [3.201, 4.254, 14.655], [2.285, 10.161, 19.598], [2.189, 5.776, 23.348], [5.689, 4.531, 21.761], [3.939, 1.676, 23.77], [3.941, 9.734, 23.72], [3.465, 6.124, 14.836], [7.438, 1.677, 23.768], [9.187, 9.776, 21.759], [7.586, 0.562, 19.642], [5.978, 9.964, 19.698], [9.19, 4.525, 21.758], [0.44, 1.674, 23.774], [1.847, 6.334, 18.773], [8.488, 10.017, 16.296], [2.5, 3.678, 17.832], [9.189, 5.779, 23.342], [7.997, 8.167, 15.39], [0.44, 8.362, 22.241], [2.192, 4.525, 21.763], [3.064, 2.284, 14.598], [3.829, 3.188, 20.074], [3.433, 9.076, 13.115], [10.022, 0.231, 17.428], [7.515, 7.3, 18.552], [6.412, 4.116, 13.889], [8.34, 1.226, 15.108], [6.541, 7.932, 13.955], [0.384, 8.638, 20.006], [4.734, 9.826, 16.376], [10.022, 1.335, 13.983], [6.924, 2.76, 16.116], [10.18, 7.632, 14.285], [6.996, 5.407, 18.664], [7.37, 8.496, 20.222], [5.37, 9.595, 14.197], [9.928, 3.968, 10.429], [5.608, 8.435, 18.248], [0.604, 0.698, 19.908], [8.876, 8.75, 18.084]]}, "structure_after_r2SCAN": {"cell_angstrom": [10.5, 10.5, 29.0], "elements": "O O O O Si O O Si O Si O Si O O O O O Si Si O O Si Si Si O Si O O O Si O O O Si Si O O O Si O Si O O Si O Si O O Si O O O O O Si O O O O O O Si O Si Si O O O Si O O Si O O Hf O O O O O Hf O Hf Hf O O O Hf Hf O Hf Hf O O Hf Hf O O O O O O O O O Hf O O Hf Hf O O O O O O O Hf O O O Hf Hf Hf O Hf Hf O O O Hf O O O Hf O O O Hf O Hf O Hf O In O Nd O In O O In O Nd In Nd Nd O O O O O O O", "tags": "11101010110011101010101001111111010100000111000000000001100111001111000111221212221211212222211111112212122121221211212111211122221221122111212211111111111111111111", "positions_angstrom": [[2.566, 5.782, 11.41], [7.901, 8.355, 9.702], [9.543, 1.962, 12.006], [5.884, 2.443, 5.498], [0.028, 2.645, 10.972], [0.564, 1.267, 5.413], [6.516, 2.468, 11.845], [8.22, 1.629, 8.298], [8.735, 6.008, 9.382], [3.953, 5.407, 10.563], [4.979, 0.571, 7.263], [3.121, 4.092, 7.68], [7.203, 10.348, 11.409], [0.54, 9.433, 9.493], [1.285, 8.183, 11.673], [8.508, 2.124, 5.258], [9.552, 9.451, 11.62], [9.2, 8.319, 5.875], [1.512, 8.267, 8.951], [8.0, 7.351, 5.269], [5.637, 0.987, 9.804], [5.835, 0.018, 8.516], [8.021, 8.963, 11.218], [1.862, 1.843, 8.775], [3.276, 1.653, 5.629], [4.373, 7.879, 9.016], [8.135, 1.892, 9.874], [3.4, 4.795, 9.142], [10.19, 6.136, 11.694], [1.187, 6.599, 11.167], [7.713, 4.856, 11.585], [1.086, 6.818, 9.547], [7.012, 6.582, 7.546], [9.044, 5.263, 10.783], [3.934, 6.487, 6.168], [3.013, 8.642, 9.47], [9.583, 1.3, 7.495], [5.411, 6.386, 5.473], [4.66, 1.943, 6.447], [0.157, 7.94, 5.226], [6.974, 6.236, 5.945], [1.54, 0.161, 11.672], [2.985, 1.664, 9.94], [6.39, 4.056, 12.258], [1.915, 0.639, 7.683], [9.534, 1.0, 5.891], [1.792, 3.168, 7.812], [2.84, 7.321, 5.308], [8.152, 7.243, 8.506], [7.395, 0.229, 8.11], [2.162, 9.77, 5.422], [4.149, 7.168, 7.609], [7.429, 4.682, 5.626], [3.195, 5.057, 6.393], [1.643, 8.293, 5.805], [3.536, 1.327, 12.659], [4.722, 6.809, 10.164], [9.048, 9.944, 5.624], [7.467, 2.858, 7.54], [7.718, 7.865, 12.341], [5.017, 4.548, 11.41], [6.888, 1.329, 10.808], [4.41, 3.12, 7.537], [1.981, 0.748, 6.038], [2.48, 1.557, 11.502], [0.477, 1.794, 9.645], [5.503, 8.992, 8.838], [1.484, 2.82, 11.76], [7.337, 3.072, 5.932], [9.196, 7.953, 7.478], [1.437, 8.235, 7.402], [0.541, 9.542, 11.088], [9.968, 9.945, 14.504], [5.32, 3.258, 17.754], [1.942, 0.647, 23.076], [0.189, 7.046, 23.5], [1.968, 8.947, 17.762], [1.945, 9.894, 21.491], [9.241, 6.238, 18.357], [5.442, 9.901, 21.488], [8.941, 0.648, 23.074], [5.442, 7.374, 21.689], [9.183, 10.365, 19.381], [5.442, 0.651, 23.072], [7.2, 3.477, 19.904], [3.946, 5.804, 19.24], [5.442, 2.124, 21.682], [3.538, 2.325, 17.822], [7.193, 8.488, 21.972], [7.192, 4.606, 23.445], [5.441, 5.901, 23.077], [0.193, 3.234, 21.974], [3.693, 4.605, 23.448], [0.135, 3.85, 19.66], [3.467, 7.434, 18.285], [0.987, 10.263, 16.156], [4.534, 7.013, 13.372], [1.703, 7.102, 13.89], [2.536, 9.82, 14.896], [2.132, 0.856, 17.425], [0.192, 4.604, 23.445], [8.942, 7.369, 21.679], [8.423, 3.506, 17.21], [7.195, 7.048, 23.499], [4.03, 0.647, 19.031], [7.193, 3.238, 21.971], [1.942, 7.367, 21.686], [3.761, 7.099, 16.293], [3.691, 8.486, 21.976], [8.749, 4.328, 18.9], [7.192, 9.856, 23.447], [0.19, 9.853, 23.442], [6.56, 0.288, 16.78], [1.942, 2.117, 21.684], [4.263, 1.788, 15.899], [0.181, 8.173, 16.143], [3.69, 7.046, 23.504], [5.464, 4.408, 19.37], [8.943, 2.12, 21.684], [1.032, 1.598, 14.947], [3.536, 8.714, 19.876], [1.961, 4.621, 19.305], [3.691, 3.237, 21.973], [0.064, 7.653, 18.061], [3.049, 4.29, 14.375], [2.052, 10.266, 19.358], [1.941, 5.897, 23.077], [5.441, 4.652, 21.49], [3.691, 1.797, 23.5], [3.693, 9.855, 23.449], [3.23, 6.169, 14.626], [7.191, 1.798, 23.497], [8.939, 9.897, 21.489], [7.371, 0.696, 19.414], [5.77, 10.098, 19.442], [8.943, 4.646, 21.488], [0.192, 1.795, 23.503], [1.593, 6.43, 18.489], [8.249, 10.066, 16.086], [2.256, 3.764, 17.568], [8.942, 5.9, 23.071], [7.816, 8.138, 15.273], [0.193, 8.483, 21.971], [1.944, 4.646, 21.492], [2.882, 2.319, 14.482], [3.587, 3.297, 19.8], [3.289, 9.129, 13.023], [9.788, 0.337, 17.154], [7.248, 7.444, 18.243], [6.384, 4.199, 13.834], [8.04, 1.265, 14.876], [6.331, 7.854, 13.898], [0.167, 8.764, 19.749], [4.49, 9.941, 16.21], [9.792, 1.463, 13.93], [6.697, 2.797, 15.928], [9.955, 7.764, 14.071], [6.749, 5.554, 18.425], [7.11, 8.608, 19.942], [5.227, 9.558, 14.104], [9.984, 4.026, 10.371], [5.334, 8.554, 17.975], [0.378, 0.822, 19.635], [8.658, 8.874, 17.862]]}, "notes_on_the_results": {"known_limit": "Where our DFT code holds a lanthanide's 4f shell in the core, it uses pslibrary's PAW files with an added f projector. That projector was set by agreement with VASP, so a repeat in VASP isn't wholly independent. "}, "run_times": ["melt and quench of 2 cells with the learned potential PET-MAD, 64 runs (164 atoms): 2,757 to 4,960 s each on 4 vCPUs (AMD EPYC, Intel Xeon).", "r²SCAN relaxation in our DFT code, 127 runs (164 atoms): 118 to 1,465 s each on 16 vCPUs (AMD EPYC, Intel Xeon).", "HSE06 single point in our DFT code, 4 runs (164 atoms): 840 to 1,235 s each on 16 vCPUs (Intel Xeon)."]}